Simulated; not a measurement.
{"formula": "BaMg4Ge3", "space_group": "P4/mmm", "property": "Seebeck coefficient against doping and temperature", "of": {"carriers": "holes"}, "method": {"name": "Boltzmann equation at a constant relaxation time, on r²SCAN's bands with spin–orbit coupling", "program": "The DFT code and BoltzTraP2 26.3.1", "known_error": "In our tests on six undoped semimetals at 300 K, it had the wrong sign in four, and missed the measured coefficients by 9 to 177 μV/K. In later tests with the DFT code on ScAs and WSi₂, whose bands overlap by over 1 eV, it had the right signs, and missed their small coefficients by up to 7 μV/K. Our only test on a doped crystal whose bands overlap by over 0.1 eV in r²SCAN was Cu₃SbSe₄, which is really a semiconductor, and there it missed measured coefficients by up to 340 μV/K. Our checks add no k-points between the lines that a note describes, so a value can occasionally be off by several times what they show, above all where many bands cross near an edge, as in a supercell."}, "notes": ["Each mass is that of one parabolic band with as many holes and the same conductivity or Seebeck coefficient. Those are of the holes alone, and count the undoped crystal's own among them.", "The values without an axis are for grains of all orientations side by side.", "While one sign of carrier conducts, the coefficient depends on how the relaxation time changes with energy, and not on its length. The second set of values has scattering in proportion to the density of states, which in doped crystals missed measurements by more, nearly always falling short, and sometimes had the wrong sign. Among undoped semimetals it had the measured sign in CoSi, NbP, NbAs, TaAs and ScAs, but on r²SCAN's bands not in Fe₂VAl.", "Doping only moves the Fermi level in the static crystal's bands, which is crude at 10²¹ per cm³. Phonon drag and polarons are left out, and whether the crystal can be so doped or so heated isn't calculated."], "caution": "Some of these results are doubtful; see the notes after them.", "values": {"net_doping_per_cm3": [1e+18, 1e+19, 1e+20, 1e+21], "seebeck_coefficient_microvolt_per_K": {"300 K": [31, 33, 41, 48], "600 K": [38, 40, 58, 81], "900 K": [32, 34, 53, 96]}, "seebeck_coefficient_with_scattering_by_density_of_states_microvolt_per_K": {"300 K": [-29, -27, -7, -5], "600 K": [-48, -48, -41, 9], "900 K": [-50, -50, -47, 6]}, "seebeck_coefficient_by_axis_microvolt_per_K": {"a": {"300 K": [37, 38, 48, 50], "600 K": [45, 47, 67, 85], "900 K": [38, 40, 60, 100]}, "c": {"300 K": [20, 21, 26, 36], "600 K": [null, null, 33, 68], "900 K": [16, 17, 31, 81]}}, "conductivity_over_relaxation_time_1e18_per_ohm_m_s": {"300 K": [23, 24, 27, 71], "600 K": [28, 28, 30, 69], "900 K": [35, 35, 36, 68]}, "conductivity_over_relaxation_time_by_axis_1e18_per_ohm_m_s": {"a": {"300 K": [24, 24, 28, 85], "600 K": [30, 30, 33, 81], "900 K": [38, 38, 40, 79]}, "c": {"300 K": [22, 22, 24, 42], "600 K": [24, 24, 25, 44], "900 K": [28, 28, 29, 45]}}, "undoped_seebeck_coefficient_microvolt_per_K": {"300 K": 31, "600 K": 37, "900 K": 32}, "undoped_seebeck_coefficient_with_scattering_by_density_of_states_microvolt_per_K": {"300 K": -29, "600 K": -48, "900 K": -50}, "undoped_seebeck_coefficient_by_axis_microvolt_per_K": {"a": {"300 K": 36, "600 K": 45, "900 K": 38}, "c": {"300 K": 20, "600 K": null, "900 K": 16}}, "undoped_conductivity_over_relaxation_time_1e18_per_ohm_m_s": {"300 K": 23, "600 K": 28, "900 K": 35}, "undoped_conductivity_over_relaxation_time_by_axis_1e18_per_ohm_m_s": {"a": {"300 K": 24, "600 K": 30, "900 K": 38}, "c": {"300 K": 22, "600 K": 24, "900 K": 28}}, "undoped_carriers_of_each_sign_per_cm3": {"300 K": 1.2e+20, "600 K": 1.6e+20, "900 K": 2.2e+20}, "fermi_level_below_the_valence_band_top_eV": {"300 K": [0.06, 0.06, 0.09, 0.24], "600 K": [0.04, 0.04, 0.07, 0.22], "900 K": [0.01, 0.02, 0.04, 0.19]}, "conductivity_mass_in_electron_masses": {"300 K": [0.33, 0.33, 0.34, 0.43], "600 K": [0.37, 0.37, 0.38, 0.46], "900 K": [0.42, 0.42, 0.43, 0.49]}, "seebeck_mass_in_electron_masses": {"300 K": [1.2, 1.2, 1.2, 1.8], "600 K": [1.4, 1.4, 1.4, 1.8], "900 K": [1.5, 1.5, 1.5, 1.6]}, "highest_power_factor_over_relaxation_time_1e10_W_per_m_K2_s": {"300 K": 16, "600 K": 45, "900 K": 62}, "doping_at_that_power_factor_per_cm3": {"300 K": 1e+21, "600 K": 1e+21, "900 K": 1e+21}, "seebeck_coefficient_at_that_power_factor_microvolt_per_K": {"300 K": 48, "600 K": 81, "900 K": 96}, "overlap_of_these_bands_eV": 0.38}, "structure": {"cell": {"a": 4.63, "c": 8.735}, "sites": [["Ba", "1a", 0, 0, 0], ["Mg", "4i", 0, 0.5, 0.3192], ["Ge", "1b", 0, 0, 0.5], ["Ge", "2h", 0.5, 0.5, 0.1482]], "relaxed_in": "r²SCAN", "starting_structure": "a measured one from the Crystallography Open Database"}, "ground_state": {"method": "r²SCAN", "program": "dft", "energy_above_hull_meV_per_atom": 0, "magnetic_order": "none"}, "notes_on_the_results": {"notes": ["The undoped crystal's own electrons and holes change the coefficient by 10 μV/K or more up to 10²⁰ per cm³ at 300 K, up to 10²¹ at 600 K and up to 10²¹ at 900 K, and the second set's often at heavier doping and lower temperature too. Those values hang on the overlap, and on giving electrons and holes the same relaxation time. r²SCAN can close a real gap. HSE06 gives these bands no gap.", "The bands have an overlap of 0.38 eV, against an overlap of 0.37 eV without spin–orbit coupling. A narrow gap or an overlap can change much with the method, and these results with it.", "Within 0.3 eV of their top, the valence bands have maxima at a point near k = (0, 0, 0.46) (2 valleys), at a point near k = (0.2, 0, 0.5) (4 valleys) and at X (2 valleys, 0.11 eV lower). Here k is in the reciprocal axes of the conventional cell. Valleys with a barrier of under 15 meV between them count as one. Where two bands cross, the interpolation can make the crossing look like a valley.", "The sums count the calculated bands' states within 1.2 eV of the band edges, with BoltzTraP2's limit on the Fermi function's argument (fd._FD_XMAX) set to 60. For the second set, our script finds the mean squared velocity at each energy in bins of 0.005 meV, on up to eight randomly shifted k-meshes.", "BoltzTraP2 interpolated the bands from 1,582 k-points that symmetry leaves distinct, and misses further points near the edges by about 1 meV. The crystal's lattice planes lie up to 8.7 Å apart, so each k-point near a band edge was put on a line of 12 across the zone, at right angles to those planes. As a check, the sums were repeated with lines of half as many, and with a Fourier series that is smoother from one line to the next, and on a coarser mesh of the interpolated bands, each time with other random shifts. That changes the given tables of Seebeck coefficients and conductivities by 5% or less, with a coefficient's size taken as at least 86 μV/K and at most 500. Any that it changes by over 5%, or doesn't give, is null, as is an axis's coefficient wherever its conductivity is. So is any mass or power factor that rests on one, or itself changes by over 10%, or whose best doping isn't settled.", "If the real crystal has a gap, even HSE06 may leave it too narrow or closed, since the structure was relaxed without one, which can move the bonds that set it.", "The undoped values hang on the overlap, and the coefficient above all on the assumption that electrons and holes have the same relaxation time. At 300, 600 and 900 K the two sets disagree even in its sign, so the bands alone don't settle it.", "The highest power factor is sought among the dopings of 10¹⁷ to 10²¹ per cm³ that give the coefficient the carriers' own sign, and leave the Fermi level within 0.5 eV of the overlap. At 300, 600 and 900 K it is still rising at one of those limits. At 300, 600 and 900 K its coefficient is under 100 μV/K in size, so the carriers' own conduction of heat would leave a poor thermoelectric."]}, "run_times": {"this_property": ["r²SCAN+SOC single point with band energies, 8 runs (8 atoms, 294 k-points): from 12 s (bands at 30 k-points) to 63 s (bands at 240 k-points) on 16 vCPUs, summing to 5.1 min.", "BoltzTraP2, band interpolation and Boltzmann transport, 4 runs (8 atoms, 9 bands): from 22 s to 62 s (both of those: 1,582 irreducible k-points) on 4 vCPUs (AMD EPYC), summing to 2.8 min.", "BoltzTraP2, band interpolation and search for valleys (8 atoms, 9 bands, 630 irreducible k-points): 10 s on 4 vCPUs (AMD EPYC).", "Together these used 93 vCPU-minutes."]}}